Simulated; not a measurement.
{"material": "Immm CsS(011) on I-42m Zr₃GeO₈(101)", "family": "junctions of semiconductors and insulators", "design": {"substrate": "Zr3GeO8", "film": "CsS", "fit": 1}, "method": "One abrupt interface between two stoichiometric slabs in vacuum, at 0 K, with the film strained to the substrate. Indices are on the axes of each space group's standard setting. Each crystal was relaxed beforehand in r²SCAN+rVV10 in VASP. The learned potential PET-MAD ranked its faces and endings, and with D3 chose the arrangement, and but for magnetic metals and some other magnets set the film's thinning and inner displacements and each slab's far face, which DFT holds as they are. r²SCAN+rVV10 in our DFT code (PAW, 480 eV, dipole correction) relaxed up to 6 Å on each side of the interface, and the same atoms of each slab alone, for up to three pairs of endings. The values are those of the pair with the highest work of separation less the cost of its two cuts, which is the potential's less what the bare slabs gain in DFT. Band edges are those of the unstrained bulk crystals in HSE06, plus any spin–orbit shift from r²SCAN in VASP, lined up by the atoms' potentials in each slab's middle, and followed to the interface along any field there.", "check_against_measurements": {"summary": "The valence offsets were compared with published measurements on 103 pairs, whatever face was measured, and the conduction offsets on 40, many of them derived from measured gaps. They were 0.91 and 0.93 eV off (root mean square). Half of the valence offsets were within 0.38 eV, but 19 missed by over 1 eV, and the worst by 3.9 eV. Sorted afterwards, those with a face that is said to be made neutral by a partly filled plane, or with a warning of a field, did no better than predicting no change, and those with a gap of over 6 eV were about 1.2 eV off. The work and the dipole are unchecked. About a fifth of the library was added after this comparison: most of its magnets, ordered alloys and semimetals, every crystal of over 24 atoms, and those with Pr, Nd or a noble gas.", "properties": {"valence offset": {"bar": "missed, with a mean error in a change of 0.92 eV, against a bar of 0.35 and 1.76 for predicting no change", "least_change_taken_as_resolved": "0.95 eV"}, "conduction offset": {"bar": "missed, with a mean error in a change of 0.70 eV, against a bar of 0.35 and 1.42 for predicting no change", "least_change_taken_as_resolved": "0.95 eV"}}}, "known_limit": "Our DFT code often warns that a k-mesh, which is shifted off Γ, lacks the crystal's symmetry. For 107 bulk crystals with that warning, the HSE06 gaps were within 0.1 eV of VASP's. Its effect on the slabs is untested.", "warnings": ["Nothing tests how far the two crystals would react in time, or whether this interface could be grown. Other faces, endings or oxygen contents can give very different values."], "caution": "Some of these results are doubtful; see the notes after them.", "substrate": {"formula": "Zr3GeO8", "space_group": "I-42m", "lattice_lengths_A": [5.009, 5.009, 10.454], "face": "(101)", "cells_in_the_ending": 1, "outer_planes_before_relaxing": "ZrO, O₂ at 0.8 Å, Ge at 1.4 Å, O₂ at 2.0 Å", "on_the_relaxed_bare_face": "each element's outermost atom lies at a depth of 0.0 Å for O, 0.6 Å for Zr and 1.2 Å for Ge", "hse06_gap_eV": 5.72, "r2scan_rvv10_gap_without_spin_orbit_coupling_eV": 4.58, "spin_orbit_coupling_included": true, "bare_ionisation_energy_eV": 7.28, "bare_electron_affinity_eV": 1.57}, "film": {"formula": "CsS", "space_group": "Immm", "lattice_lengths_A": [5.132, 7.331, 8.886], "face": "(011)", "cells_in_the_ending": 1, "outer_planes_before_relaxing": "Cs, S at 0.5 Å, S at 2.1 Å, Cs at 2.7 Å", "on_the_relaxed_bare_face": "each element's outermost atom lies at a depth of 0.0 Å for Cs and 0.5 Å for S", "note": "The lattice lengths are the unstrained crystal's, and the bare levels the strained film's.", "hse06_gap_eV": 2.7, "r2scan_rvv10_gap_without_spin_orbit_coupling_eV": 1.91, "spin_orbit_coupling_included": true, "bare_ionisation_energy_eV": 3.29, "bare_electron_affinity_eV": 0.59}, "fit": "1 cell of CsS(011) on 1 of Zr₃GeO₈(101), with [100] along [010], in 29.0 Å² and 64 atoms; the film is strained by +0.6% and −2.4% in the plane and +1.0% along its normal", "values": {"valence_offset_eV": 2.07, "conduction_offset_eV": -0.94, "work_of_separation_J_per_m2": 1.11, "shortest_distance_across_A": 2.71, "interface_dipole_eV": -1.92, "alignment": "straddling (type I), with the lower conduction edge in CsS and the higher valence edge in CsS"}, "standard_errors": {}, "definitions": {"valence_offset_eV": "The film's valence edge less the substrate's.", "conduction_offset_eV": "The film's conduction edge less the substrate's.", "work_of_separation_J_per_m2": "The energy to part the interface into two relaxed slabs, with the film still strained.", "shortest_distance_across_A": "The shortest distance between an atom of the substrate and one of the film.", "interface_dipole_eV": "How far joining raises the film's levels against the substrate's, from where a common vacuum level puts them."}, "search": ["the learned potential PET-MAD, with D3's dispersion, relaxed 48 placings of 3 pairs of endings, and has a work of separation of 1.15 J/m² for this one", "Zr₃GeO₈ ends, before relaxing and in one cell of its face, in ZrO, O₂ at 0.8 Å, Ge at 1.4 Å, O₂ at 2.0 Å", "CsS ends, before relaxing and in one cell of its face, in Cs, S at 0.5 Å, S at 2.1 Å, Cs at 2.7 Å"], "other_endings": ["in the same DFT with Zr₃GeO₈ ending in ZrO, O at 0.3 Å, ZrO at 1.2 Å, O₂ at 1.8 Å, which ranks 0.13 J/m² behind: valence offset +2.15 eV, conduction offset −0.86 eV, dipole −2.00 eV and work of separation 0.99 J/m², with a bare ionisation energy of 7.45 eV for Zr₃GeO₈ and S–Zr nearest across (its joined cell's furthest atom, of O, moved 0.63 Å)", "in the same DFT with Zr₃GeO₈ ending in O, ZrO at 0.6 Å, ZrO at 1.5 Å, O at 1.8 Å (the cut goes through a plane of O₂, and leaves it partly filled, with O), which ranks 0.24 J/m² behind: valence offset +2.04 eV, conduction offset −0.97 eV, dipole −2.07 eV and work of separation 1.05 J/m², with a bare ionisation energy of 7.40 eV for Zr₃GeO₈ and S–Zr nearest across (its joined cell's furthest atom, of O, moved 0.46 Å)"], "bonding": "shortest distance across 2.71 Å (S–Zr, the film's atom first); contacts within 1.17 times their covalent radii and 0.7 Å of both atoms' shortest: S–Zr 3.4 per nm² at 2.71 Å, Cs–O 10.3 per nm² at 2.84–3.04 Å", "structure": {"cell_A": [[5.009, 0.0, 0.0], [2.504, 5.796, 0.0], [0.0, 0.0, 53.76]], "symbols": "O Zr O O Zr O O Ge O O Zr O O Zr O O Zr O O Ge O O Zr O O Zr O O Zr O O Ge O O Zr O O Zr O O Zr O O Ge O O Zr O Cs S S Cs Cs S S Cs Cs S S Cs Cs S S Cs", "substrate_atoms": 48, "positions_from_the_learned_potential_A": [[1.46, 1.52, 7.33], [5.3, 3.01, 7.99], [5.96, 4.84, 7.66], [3.69, 4.41, 8.67], [2.46, 0.46, 8.7], [4.07, 1.76, 9.16], [1.43, 2.84, 9.62], [2.61, 4.14, 10.02], [6.49, 5.36, 10.58], [1.53, 0.38, 10.59], [5.0, 1.65, 11.1], [3.62, 3.61, 11.35], [5.97, 3.16, 12.13], [5.02, 5.1, 12.26], [3.49, 1.23, 12.41], [1.07, 0.77, 13.13], [2.5, 2.74, 13.37], [4.02, 4.03, 13.85], [6.44, 4.87, 13.94], [5.01, 0.39, 14.5], [3.94, 1.69, 15.06], [1.52, 2.54, 15.15], [5.01, 3.82, 15.63], [1.07, 0.0, 15.87], [5.99, 5.34, 16.59], [2.5, 1.47, 16.76], [3.49, 3.39, 16.93], [6.08, 2.93, 17.65], [2.5, 4.91, 17.89], [1.52, 0.39, 18.37], [3.94, 1.24, 18.46], [5.01, 2.55, 19.02], [3.95, 3.85, 19.59], [6.54, 4.74, 19.72], [2.48, 0.23, 20.14], [1.14, 2.14, 20.31], [3.52, 1.72, 21.19], [2.5, 3.64, 21.28], [3.53, 5.51, 21.48], [6.12, 5.06, 22.3], [4.97, 1.13, 22.49], [1.43, 2.5, 22.76], [3.72, 3.56, 23.23], [5.09, 4.64, 23.7], [1.69, 0.3, 24.21], [4.16, 1.26, 24.31], [2.44, 2.25, 24.47], [6.09, 3.91, 24.95], [5.09, 0.9, 46.43], [5.09, 4.42, 45.86], [5.09, 5.8, 44.25], [2.58, 3.47, 43.67], [5.1, 5.63, 40.73], [2.6, 3.28, 40.11], [2.6, 4.74, 38.58], [5.1, 2.39, 37.96], [2.6, 4.53, 35.02], [5.1, 2.18, 34.4], [5.1, 3.64, 32.87], [2.59, 1.29, 32.25], [4.98, 3.47, 29.24], [2.54, 1.12, 28.82], [2.39, 2.45, 27.2], [4.99, 0.02, 26.69]], "relaxed_positions_A": [[1.46, 1.52, 7.33], [5.3, 3.01, 7.99], [5.96, 4.84, 7.66], [3.69, 4.41, 8.67], [2.46, 0.46, 8.7], [4.07, 1.76, 9.16], [1.43, 2.84, 9.62], [2.61, 4.14, 10.02], [6.49, 5.36, 10.58], [1.53, 0.38, 10.59], [5.0, 1.65, 11.1], [3.62, 3.61, 11.35], [5.97, 3.16, 12.13], [5.02, 5.1, 12.26], [3.49, 1.23, 12.41], [1.07, 0.77, 13.13], [2.5, 2.74, 13.37], [4.02, 4.03, 13.85], [6.44, 4.87, 13.94], [5.01, 0.39, 14.5], [3.94, 1.69, 15.06], [1.52, 2.54, 15.15], [5.01, 3.82, 15.63], [1.07, 0.0, 15.87], [5.99, 5.34, 16.59], [2.5, 1.47, 16.76], [3.49, 3.39, 16.93], [6.08, 2.93, 17.65], [2.5, 4.91, 17.89], [1.52, 0.39, 18.37], [3.94, 1.24, 18.46], [5.01, 2.55, 19.02], [3.94, 3.85, 19.58], [6.53, 4.74, 19.7], [2.48, 0.24, 20.16], [1.15, 2.15, 20.29], [3.53, 1.72, 21.18], [2.49, 3.64, 21.28], [3.52, 5.52, 21.47], [6.09, 5.07, 22.27], [4.96, 1.13, 22.5], [1.42, 2.5, 22.75], [3.71, 3.57, 23.22], [5.07, 4.66, 23.69], [1.67, 0.32, 24.2], [4.13, 1.25, 24.3], [2.42, 2.27, 24.47], [6.08, 3.93, 24.92], [5.07, 0.84, 46.4], [5.07, 4.36, 45.83], [5.07, 5.73, 44.22], [2.56, 3.41, 43.65], [5.08, 5.57, 40.71], [2.58, 3.22, 40.08], [2.57, 4.68, 38.55], [5.08, 2.33, 37.93], [2.58, 4.46, 35.0], [5.08, 2.12, 34.37], [5.08, 3.57, 32.84], [2.57, 1.23, 32.22], [4.96, 3.47, 29.27], [2.53, 1.12, 28.77], [2.36, 2.47, 27.18], [4.98, 0.02, 26.71]], "largest_force_eV_per_A": 0.061}, "notes_on_the_results": {"warnings": ["The calculated cell of CsS differs in shape from its measured one by over 5%, so the fit and the strains may not be the real crystal's."]}, "run_times": ["structure search with the learned potential PET-MAD and D3 (64 atoms): 298 s on 16 vCPUs (AMD EPYC).", "r²SCAN+rVV10 potentials and edges of a bulk crystal in our DFT code, 2 runs (4 to 12 atoms): 5 to 9 s each on 16 vCPUs (AMD EPYC, Intel Xeon).", "HSE06 band edges of a bulk crystal in our DFT code, 2 runs (4 to 12 atoms): 7 to 13 s each on 16 vCPUs (AMD EPYC).", "r²SCAN+rVV10 relaxation of a slab in our DFT code, 7 runs (16 to 64 atoms): 34 to 218 s each on 16 vCPUs (Intel Xeon).", "r²SCAN+rVV10 single point of a slab in our DFT code, 7 runs (16 to 64 atoms): 13 to 75 s each on 16 vCPUs (Intel Xeon)."]}